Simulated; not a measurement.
{"formula": "Ba6Sb2PN", "space_group": "P2_1/c", "property": "band gap", "method": {"name": "HSE06, without phonons or spin–orbit coupling, but for the values that name the coupling", "program": "dft", "known_error": "In our tests on 150 semiconductors to which it gave 1 to 4 eV, HSE06 missed the measured gap by 0.3 eV on average, and was up to about 1 eV too narrow in ionic ones."}, "notes": ["The change that spin–orbit coupling makes to the gap is from HSE06 made self-consistent with it."], "values": {"band_gap_eV": 1.36, "gap_type": "direct", "valence_top_at": "Γ", "conduction_bottom_at": "Γ", "least_direct_gap_eV": 1.36, "band_gap_with_spin_orbit_eV": 1.35, "least_direct_gap_with_spin_orbit_eV": 1.35}, "structure": {"cell": {"a": 7.938, "b": 8.264, "c": 13.902, "beta": 124.57}, "sites": [["Ba", "4e", 0.1838, 0.0258, 0.265], ["Ba", "4e", 0.2566, 0.6872, 0.0422], ["Ba", "4e", 0.36, 0.2144, 0.0447], ["Sb", "4e", 0.2666, 0.0564, 0.7504], ["P", "2a", 0, 0, 0], ["N", "2d", 0.5, 0, 0.5]], "relaxed_in": "r²SCAN+rVV10", "starting_structure": "a calculated one from the Alexandria database"}, "ground_state": {"method": "r²SCAN+rVV10", "program": "dft", "energy_above_hull_meV_per_atom": 64, "band_gap_eV": 0.89, "band_gap_with_spin_orbit_eV": 0.87, "magnetic_order": "none"}, "run_times": {"this_property": ["HSE06 single point with band energies (20 atoms, 18 k-points, bands at 6 k-points): 41 s on 32 vCPUs (AMD EPYC).", "HSE06 single point (20 atoms, 6 k-points): 16 s on 16 vCPUs (Intel Xeon).", "HSE06+SOC single point (20 atoms, 6 k-points): 65 s on 32 vCPUs (AMD EPYC).", "Together these used 61 vCPU-minutes."]}}